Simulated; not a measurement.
{"formula": "Ag2Te", "space_group": "P2_1/c", "property": "relaxed structure and ground state", "method": {"name": "BLYP", "program": "dft", "in_general": "The crystal is relaxed with density functional theory in a plane-wave PAW code, using BLYP, a GGA functional, with spin. DFT starts from a learned potential's guess (PET-MAD or PET-OMat) where that lies near the starting structure, and from the starting structure too where the guess goes far. A few collinear magnetic orders are tried wherever a moment survives, and the relaxation keeps the starting symmetry unless such an order lowers it. All this is at 0 K, for perfectly ordered crystals, without zero-point energy, spin–orbit coupling, a Hubbard U or long-range dispersion forces.", "caveats": ["Spin–orbit coupling, which is left out, may narrow this gap. In our tests on 257 tellurides, pooled over methods from PBE and r²SCAN to hybrids and G₀W₀, it took 0.2 eV off the gap in the median, and up to 0.6."]}, "structure": {"cell": {"a": 14.111, "b": 6.296, "c": 9.039, "beta": 115.02}, "sites": [["Ag", "4e", -0.0041, 0.2243, 0.2474], ["Ag", "4e", 0.1632, 0.7499, 0.1078], ["Te", "4e", 0.177, -0.0081, 0.3669]], "relaxed_in": "BLYP", "starting_structure": "a measured one from the Crystallography Open Database", "before_relaxation": {"space_group": "P2_1/c", "cell": {"a": 8.058, "b": 4.468, "c": 8.977, "beta": 123.03}, "sites": [["Ag", "4e", 0.0188, 0.1507, 0.1478], ["Ag", "4e", 0.3327, 0.6617, 0.337], ["Te", "4e", 0.2718, 0.1584, 0.5293]]}}, "values": {"volume_Å3_per_atom": 60.64, "density_g_per_cm3": 3.13, "formation_energy_eV_per_atom": -0.172, "band_gap_eV": 2.41, "least_direct_gap_eV": 2.5, "magnetic_order": "none"}, "measured": ["The calculation began from the structure of COD 2001429 (Acta Crystallographica C, 1993, doi:10.1107/S0108270193003294)."], "notes_on_the_results": {"notes": ["Relaxed Ag₂Te: space group P2_1/c, 12 atoms in the primitive cell, 60.64 Å³ per atom, 3.13 g/cm³", "Neighbours: Ag1 has 2 Te at 2.74 and 2.78 Å and 4 Ag (1 at 3.04, 1 at 3.05 and 2 at 3.15 Å). Ag2 has 2 Te at 2.73 Å (173° apart) and 2 Ag at 3.04 and 3.05 Å. Te has 4 Ag (2 at 2.73, 1 at 2.74 and 1 at 2.78 Å).", "The strongest bonds, judged by their lengths, form layers.", "DFT ends in this structure from a learned potential's guess, which lay near the starting structure.", "Formation energy: −0.172 eV per atom, from fcc Ag (space group Fm-3m) and trigonal Te (space group P3_121).", "Magnetism: no moments survive from a start with parallel spins.", "Band gap (BLYP): 2.41 eV, indirect, from a point near k = (0.13, 0, 0.43) to the zone-boundary point k = (0.5, 0, 0). The least direct gap is 2.50 eV, at the zone-boundary point k = (0.5, 0, 0). Spin–orbit coupling, which is left out, may narrow this gap. In our tests on 257 tellurides, pooled over methods from PBE and r²SCAN to hybrids and G₀W₀, it took 0.2 eV off the gap in the median, and up to 0.6. Here k is in the reciprocal axes of the conventional cell."]}, "run_times": {"this_calculation": ["BLYP single point (12 atoms, 32 k-points, spin-polarised): 29 s on 4 vCPUs (Intel Xeon).", "BLYP relaxation, unconverged (12 atoms, 140 k-points, 40 steps): 2.6 min on 16 vCPUs (AMD EPYC).", "BLYP relaxation, 2 runs (12 atoms): 29 s (60 k-points, cell with vacuum, 2 steps) and 2.4 min (96 k-points, 21 steps) on 16 vCPUs.", "BLYP relaxation, 2 runs (12 atoms, 18 k-points): 17 s (2 steps) and 2.0 min (16 steps) on 4 vCPUs (AMD EPYC).", "BLYP single point with band energies (12 atoms, 18 k-points, bands at 44 k-points): 21 s on 16 vCPUs (Intel Xeon).", "BLYP single point with band energies, 2 runs (12 atoms, 18 k-points): 15 s (bands at 11 k-points) and 19 s (bands at 21 k-points) on 4 vCPUs (AMD EPYC).", "Together these used 1.8 vCPU-hours."]}}